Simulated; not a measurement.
{"formula": "Eu2MgH6", "space_group": "P-3m1", "property": "magnetic ordering temperature, exchange couplings and magnons", "method": {"name": "r²SCAN+U (U = 5.4 eV on Eu) linear response, with a classical Monte Carlo", "program": "The DFT code and UppASD 6.0.2", "known_error": "It gave 0.5 to 2.9 times the measured one, and came within a quarter for none."}, "notes": ["The spins are turned slightly, with all the electrons free to relax, and the energy is mapped on E = −Σ J e·e over pairs of unit vectors, so a positive J favours parallel spins.", "The Curie–Weiss temperature is much rougher than an ordering temperature, and can have the wrong sign where couplings compete.", "A coupling's neighbours are the number of such pairs that an atom of its first site has, on average.", "With the same couplings, quantum spins S would have mean-field and Curie–Weiss temperatures (S + 1)/S times as large as these classical ones.", "The model leaves out the spins' dipolar energy, which matters where they order at a few kelvin.", "With a U the couplings and magnons may still be too strong. Classical spins order too low, which can hide that in the temperature.", "The remaining notes are on the crystal's structure and ground state.", "r²SCAN can make the volume of a compound of divalent Eu 5% too small.", "r²SCAN puts europium's filled 4f states too high, so the real gap may be much wider than r²SCAN's.", "r²SCAN can choose the wrong magnetic order, or give one to a crystal that really has none."], "structure": {"cell": {"a": 5.382, "c": 4.068}, "sites": [["Eu", "2d", "1/3", "2/3", 0.2612], ["Mg", "1a", 0, 0, 0], ["H", "6i", 0.1797, 0.8203, 0.7627]], "relaxed_in": "r²SCAN", "starting_structure": "a calculated one from the Materials Project"}, "values": {"curie_temperature_K": 52, "mean_field_temperature_K": 69, "curie_weiss_temperature_K": 69, "model_keeps_the_order": true, "magnon_bandwidth_meV": 8.3, "spin_wave_stiffness_meV_Å2": 13, "exchange_stiffness_pJ_per_m": 0.71, "mean_spins_with_what_they_induce_μB": {"Eu": 7.0}, "chief_couplings": [{"pair": "Eu–Eu", "distance_Å": 3.66, "neighbours": 3, "J_meV": 3.04}, {"pair": "Eu–Eu", "distance_Å": 3.76, "neighbours": 3, "J_meV": 1.88}, {"pair": "Eu–Eu", "distance_Å": 4.07, "neighbours": 2, "J_meV": -0.01}, {"pair": "Eu–Eu", "distance_Å": 5.38, "neighbours": 6, "J_meV": 0.66}, {"pair": "Eu–Eu", "distance_Å": 6.57, "neighbours": 3, "J_meV": -0.11}, {"pair": "Eu–Eu", "distance_Å": 6.75, "neighbours": 12, "J_meV": -0.05}]}, "measured": ["The measured magnetic order is ferromagnetic, at low temperature (Kohlmann et al., Journal of Alloys and Compounds, 2001).", "The measured Curie temperature is 31.6 K (Kohlmann et al., Journal of Alloys and Compounds, 2001).", "A real order can be non-collinear, or repeat over a longer distance than any of the few arrangements that are calculated."], "ground_state": {"method": "r²SCAN", "program": "dft", "energy_above_hull_meV_per_atom": 7, "magnetic_order": "ferromagnetic"}, "notes_on_the_results": {"notes": ["Europium's couplings are weak, so they can be sensitive to the PAW data, to the U, and to the orbitals on which that acts, which here are orthogonalised pseudo-atomic ones.", "In this calculation it is an insulator.", "All of one atom's couplings add up to: Eu +18.0 meV. The model fades them out between 7 and 14 Å, and each sum is of the faded ones, though the chief couplings are given whole.", "In the model this order is stable against every small turn, so no spiral, canting or other order lies lower.", "The magnons are from linear spin-wave theory without anisotropy. Their stiffness is the geometric mean of three principal values that run from 9.0 to 15 meV Å².", "The response is on a k-mesh of 243 points, with a smearing of 0.05 eV."]}, "run_times": {"this_property": ["r²SCAN+U single point (9 atoms, 175 k-points, spin-polarised, light settings): 8 s on 4 vCPUs (AMD EPYC).", "r²SCAN+U single point with exchange couplings (9 atoms, 243 k-points, spin-polarised): 2.2 min on 4 vCPUs (Intel Xeon).", "UppASD, classical Heisenberg Monte Carlo temperature scan with the model's ground state and spin waves (2 spins and 228 couplings per cell, supercells of some thousands of spins): 1.7 min on 2 vCPUs (AMD EPYC).", "Together these used 13 vCPU-minutes."]}}